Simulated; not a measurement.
{"formula": "Li4MnCr3(PO4)4", "space_group": "Pm", "property": "Bader charges", "method": {"name": "r²SCAN+U (U = 1.7 eV on Mn and 1 eV on Cr), with Bader's analysis of the density", "program": "our DFT code", "known_error": "In our tests on over 100 crystals, our DFT code's and VASP's mean charges of an element differed by 0.01 e in the median, and by about 0.3 e at most, in perchlorates, where our DFT code's match a calculation with all the electrons."}, "notes": ["A Bader charge is not an oxidation state: in a salt it's usually smaller, and in an alloy it also counts how the atoms share the space.", "Our own script averages the atoms' charges, and gives any maximum of the density on a bond between two like atoms of a non-metal or metalloid to those atoms.", "The remaining notes are on the crystal's structure and ground state.", "In our tests on oxides, the gap in r²SCAN with a U missed measured ones by 0.5 eV on average, and was about as often too wide as too narrow.", "r²SCAN+U can choose the wrong magnetic order, or give one to a crystal that really has none."], "caution": "The crystal's structure or ground state is in some doubt; see the notes after the results.", "structure": {"cell": {"a": 4.716, "b": 6.249, "c": 10.14, "beta": 90.75}, "sites": [["Li", "2c", 0, 0.2467, 0], ["Li", "2c", 0.49, 0.2472, 0.5077], ["Mn", "1a", 0.4593, 0, 0.2205], ["Cr", "1a", 0.0524, 0, 0.7177], ["Cr", "1b", 0.5529, 0.5, 0.789], ["Cr", "1b", 0.9365, 0.5, 0.2886], ["P", "1a", 0.5869, 0, 0.9067], ["P", "1a", 0.9108, 0, 0.4135], ["P", "1b", 0.0754, 0.5, 0.5974], ["P", "1b", 0.4073, 0.5, 0.0961], ["O", "1a", 0.2344, 0, 0.4112], ["O", "1a", 0.2606, 0, 0.901], ["O", "1a", 0.7081, 0, 0.0488], ["O", "1a", 0.795, 0, 0.5558], ["O", "1b", 0.1812, 0.5, 0.4532], ["O", "1b", 0.3025, 0.5, 0.9507], ["O", "1b", 0.7327, 0.5, 0.1063], ["O", "1b", 0.7498, 0.5, 0.6048], ["O", "2c", 0.2102, 0.3022, 0.6641], ["O", "2c", 0.2743, 0.3005, 0.1613], ["O", "2c", 0.7144, 0.1981, 0.8383], ["O", "2c", 0.7758, 0.1958, 0.3429]], "relaxed_in": "r²SCAN+U (U = 1.7 eV on Mn and 1 eV on Cr)", "starting_structure": "a calculated one from the Materials Project"}, "values": {"mean_charges_e": {"Li": 0.91, "Mn": 1.6, "Cr": 1.55, "P": 3.86, "O": -1.58}, "mean_basin_volumes_Å3": {"Li": 3.2, "Mn": 10.5, "Cr": 10.8, "P": 2.8, "O": 14.5}}, "ground_state": {"method": "r²SCAN+U", "program": "our DFT code", "energy_above_hull_meV_per_atom": 35, "magnetic_order": "ferrimagnetic", "kind_of_order_is_decided_in_this_method": false}, "notes_on_the_results": {"notes": ["The remaining notes are on the crystal's structure and ground state.", "The magnetic order is undecided, since the lowest states are too close to rank with confidence.", "The gap depends on the order: in r²SCAN+U and on the same k-points, another state, with opposed spins and no net moment, has a gap that is 0.14 eV wider."]}, "run_times": {"this_property": ["Our DFT code, r²SCAN+U single point with Bader charges (28 atoms, 120 k-points, spin-polarised): 75 s on 16 vCPUs (Intel Xeon)."]}}